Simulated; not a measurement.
{"material": "P-3m1 ZrTe₂(0001) on I4₁md NbAs(001)", "family": "joints between two conductors", "design": {"substrate": "NbAs", "film": "ZrTe2", "fit": 1}, "method": "One abrupt interface between two stoichiometric slabs in vacuum, at 0 K, with the film strained to the substrate. Indices are on the axes of each space group's standard setting. Each crystal was relaxed beforehand in r²SCAN+rVV10 in VASP. The learned potential PET-MAD ranked its faces and endings, and with D3 chose the arrangement, and but for magnetic metals and some other magnets set the film's thinning and inner displacements and each slab's far face, which DFT holds as they are. On earlier builds of our DFT code (PAW, 480 eV, dipole correction), r²SCAN+rVV10 first relaxed up to 6 Å on each side of the interface, and the same atoms of each slab alone, for up to three pairs of endings. The reported pair is the one that then had the highest work of separation less the cost of its two cuts, which is the potential's less what the bare slabs gain in DFT. The (001) of NbAs is cut with its metal outermost. Wherever its bare slab's outer plane isn't yet wholly of As, the method starts that slab again with its outer bilayer slid and turned over, so that each Nb lies over an atom of As in the next bilayer, and each As over one of Nb. The film is then joined to the substrate again. PET-MAD, with D3, tries 48 placings of the two relaxed slabs as rigid bodies, and r²SCAN+rVV10 relaxes the best. That cell ends 0.39 J/m² below the first, so it's reported, and its positions from the learned potential are that placing's. In the reported joined cell, NbAs's outer plane is wholly of As. The other bare slab is the search's own, and may not be its lowest.", "check_against_measurements": {"summary": "The works were compared with published values for 30 pairs. The 6 pairs of solid elements, whose values rest on estimated surface energies, were 0.27 J/m² off (root mean square), but the 24 of a metal on a carbide, nitride or boride, mostly measured as liquid drops and then raised by 28% (the median by which the solid metals' calculated surface energies exceed their liquids' measured surface tensions), were 1.3 J/m² too high on average, and their differences hardly beat predicting none (1.15 against 1.26 J/m²). The work functions of 41 faces, nearly all of elements, were 0.31 eV off, and 0.11 eV too low on average. Works between other compounds, and the distance, are unchecked. About a fifth of the library was added after this comparison: most of its magnets, ordered alloys and semimetals, every crystal of over 24 atoms, and those with Pr, Nd or a noble gas.", "properties": {"work of separation": {"bar": "missed, with an error in a change of 1.18 J/m², against a bar of 0.45 and 1.44 for predicting no change", "least_change_taken_as_resolved": "1.45 J/m²"}, "contact potential": {"bar": "missed, with an error in a change of 0.41 eV, against a bar of 0.30 and 0.82 for predicting no change", "least_change_taken_as_resolved": "0.45 eV"}}}, "warnings": ["Nothing tests how far the two crystals would react in time, or whether this interface could be grown. Other faces, endings or oxygen contents can give very different values."], "caution": "Some of these results are doubtful; see the notes after them.", "substrate": {"formula": "NbAs", "space_group": "I4_1md", "lattice_lengths_A": [3.454, 3.454, 11.718], "face": "(001)", "cells_in_the_ending": 1, "outer_planes_before_relaxing": "Nb, As at 1.0 Å, Nb at 2.9 Å", "on_the_relaxed_bare_face": "each element's outermost atom lies at a depth of 0.0 Å for As and 1.0 Å for Nb", "bare_work_function_eV": 4.48}, "film": {"formula": "ZrTe2", "space_group": "P-3m1", "lattice_lengths_A": [3.989, 3.989, 6.779], "face": "(0001)", "cells_in_the_ending": 1, "outer_planes_before_relaxing": "Te, Zr at 1.8 Å", "on_the_relaxed_bare_face": "each element's outermost atom lies at a depth of 0.0 Å for Te and 1.8 Å for Zr", "note": "The lattice lengths are the unstrained crystal's, and the bare levels the strained film's.", "bare_work_function_eV": 5.0}, "fit": "7 cells of ZrTe₂(0001) on 8 of NbAs(001), with [1-100] along [010], in 95.4 Å² and 106 atoms; the film is strained by +0.0% and −1.0% in the plane and +0.5% along its normal", "values": {"work_of_separation_J_per_m2": 0.42, "shortest_distance_across_A": 3.5, "contact_potential_eV": 0.52}, "standard_errors": {}, "definitions": {"work_of_separation_J_per_m2": "The energy to part the interface into two relaxed slabs, with the film still strained.", "shortest_distance_across_A": "The shortest distance between an atom of the substrate and one of the film.", "contact_potential_eV": "The film's work function less the substrate's, on the bare faces that join."}, "search": ["the learned potential PET-MAD, with D3's dispersion, relaxed 32 placings, and has a work of separation of 2.14 J/m² for the first joined cell, against its own bare slabs", "NbAs ends, before relaxing and in one cell of its face, in Nb, As at 1.0 Å, Nb at 2.9 Å", "ZrTe₂ ends, before relaxing and in one cell of its face, in Te, Zr at 1.8 Å"], "other_endings": [], "bonding": "shortest distance across 3.50 Å (Te–As, the film's atom first); contacts within 1.17 times their covalent radii and 0.7 Å of both atoms' shortest: none", "structure": {"cell_A": [[-6.907, 0.0, 0.0], [-3.454, -13.814, 0.0], [0.0, 0.0, 36.0]], "symbols": "As Nb As Nb As Nb As Nb As Nb As Nb As Nb As Nb As Nb As Nb As Nb As Nb As Nb As Nb As Nb As Nb As Nb As Nb As Nb As Nb As Nb As Nb As Nb As Nb As Nb As Nb As Nb As Nb As Nb As Nb As Nb As Nb Te Zr Te Te Zr Te Te Zr Te Te Zr Te Te Zr Te Te Zr Te Te Zr Te Te Zr Te Te Zr Te Te Zr Te Te Zr Te Te Zr Te Te Zr Te Te Zr Te", "substrate_atoms": 64, "positions_from_the_learned_potential_A": [[-5.18, -8.64, 6.52], [-6.91, -10.37, 7.44], [-6.91, -8.64, 9.44], [-5.18, -10.37, 10.42], [-6.91, -10.37, 12.35], [-5.18, -8.64, 13.31], [-5.18, -12.09, 16.1], [-3.45, -10.36, 15.08], [-5.18, -5.19, 6.52], [-6.91, -6.91, 7.44], [-6.91, -5.19, 9.44], [-5.18, -6.91, 10.42], [-6.91, -6.91, 12.35], [-5.18, -5.18, 13.31], [-5.18, -5.18, 16.1], [-6.91, -0.0, 15.09], [-5.18, -1.73, 6.52], [-6.91, -3.46, 7.44], [-6.91, -1.73, 9.44], [-5.18, -3.46, 10.42], [-6.91, -3.46, 12.35], [-5.18, -1.73, 13.31], [-1.73, -1.73, 16.1], [-3.45, -6.91, 15.09], [-8.64, -8.64, 6.52], [-3.45, -10.37, 7.44], [-3.45, -8.64, 9.44], [-8.63, -10.37, 10.42], [-3.45, -10.37, 12.35], [-8.63, -8.64, 13.31], [-8.63, -12.09, 16.1], [-6.91, -10.36, 15.09], [-1.73, -5.19, 6.52], [-3.45, -6.91, 7.44], [-3.45, -5.19, 9.44], [-8.63, -6.91, 10.42], [-3.45, -6.91, 12.35], [-1.73, -5.18, 13.31], [-8.63, -8.64, 16.1], [-6.91, -3.46, 15.09], [-1.73, -1.73, 6.52], [-3.45, -3.46, 7.44], [-3.45, -1.73, 9.44], [-1.73, -3.46, 10.42], [-3.45, -3.46, 12.35], [-1.73, -1.73, 13.31], [-5.18, -8.64, 16.1], [-6.91, -6.91, 15.09], [-5.18, -12.09, 6.52], [-3.45, -0.01, 7.44], [-6.91, -12.09, 9.44], [-1.73, -0.01, 10.42], [-3.45, -0.0, 12.35], [-5.18, -12.09, 13.31], [-1.73, -5.18, 16.1], [-3.45, -0.0, 15.09], [-8.64, -12.09, 6.52], [-6.91, -0.01, 7.44], [-3.45, -12.09, 9.44], [-5.18, -0.01, 10.42], [-6.91, -0.0, 12.35], [-8.63, -12.09, 13.31], [-5.18, -1.73, 16.1], [-3.45, -3.46, 15.09], [-1.19, -4.34, 29.48], [-2.34, -6.3, 27.7], [-6.96, -6.31, 25.93], [-1.2, -4.33, 22.67], [-2.36, -6.3, 20.89], [-6.97, -6.31, 19.12], [-4.64, -2.36, 29.48], [-5.8, -4.33, 27.7], [-3.5, -4.34, 25.93], [-4.65, -2.36, 22.67], [-5.81, -4.33, 20.9], [-3.52, -4.33, 19.12], [-8.1, -12.23, 29.48], [-5.8, -0.38, 27.7], [-3.5, -0.39, 25.93], [-8.11, -12.23, 22.67], [-5.81, -0.38, 20.9], [-3.52, -0.39, 19.12], [-1.19, -0.39, 29.48], [-2.34, -2.35, 27.7], [-6.96, -2.36, 25.93], [-1.2, -0.39, 22.67], [-2.36, -2.35, 20.89], [-6.97, -2.36, 19.12], [-8.1, -8.28, 29.48], [-9.25, -10.25, 27.7], [-6.96, -10.26, 25.93], [-8.11, -8.28, 22.67], [-9.27, -10.25, 20.89], [-6.97, -10.25, 19.12], [-4.64, -10.26, 29.48], [-5.8, -12.22, 27.7], [-3.5, -12.23, 25.93], [-4.66, -10.25, 22.67], [-5.82, -12.22, 20.89], [-3.52, -12.23, 19.12], [-4.64, -6.31, 29.48], [-5.8, -8.27, 27.7], [-3.5, -8.28, 25.93], [-4.65, -6.31, 22.67], [-5.82, -8.27, 20.9], [-3.52, -8.28, 19.12]], "relaxed_positions_A": [[-5.18, -8.64, 6.52], [-6.91, -10.37, 7.44], [-6.91, -8.64, 9.44], [-5.18, -10.37, 10.42], [-6.91, -10.37, 12.35], [-5.19, -8.64, 13.3], [-5.16, -12.09, 16.09], [-3.45, -10.36, 15.08], [-5.18, -5.19, 6.52], [-6.91, -6.91, 7.44], [-6.91, -5.19, 9.44], [-5.18, -6.91, 10.42], [-6.91, -6.91, 12.35], [-5.18, -5.19, 13.3], [-5.18, -5.19, 16.09], [-6.9, -0.02, 15.08], [-5.18, -1.73, 6.52], [-6.91, -3.46, 7.44], [-6.91, -1.73, 9.44], [-5.18, -3.46, 10.42], [-6.91, -3.45, 12.35], [-5.18, -1.73, 13.31], [-1.71, -1.73, 16.09], [-3.45, -6.9, 15.09], [-8.64, -8.64, 6.52], [-3.45, -10.37, 7.44], [-3.45, -8.64, 9.44], [-8.63, -10.37, 10.42], [-3.45, -10.37, 12.35], [-8.63, -8.64, 13.31], [-8.65, -12.09, 16.1], [-6.9, -10.37, 15.13], [-1.73, -5.19, 6.52], [-3.45, -6.91, 7.44], [-3.45, -5.19, 9.44], [-8.63, -6.91, 10.42], [-3.45, -6.92, 12.35], [-1.72, -5.19, 13.3], [-8.65, -8.64, 16.1], [-6.9, -3.48, 15.09], [-1.73, -1.73, 6.52], [-3.45, -3.46, 7.44], [-3.45, -1.73, 9.44], [-1.73, -3.46, 10.42], [-3.45, -3.46, 12.35], [-1.73, -1.73, 13.3], [-5.16, -8.64, 16.09], [-6.9, -6.93, 15.11], [-5.18, -12.09, 6.52], [-3.45, -0.01, 7.44], [-6.91, -12.09, 9.44], [-1.73, -0.01, 10.42], [-3.45, -0.01, 12.35], [-5.19, -12.09, 13.3], [-1.73, -5.18, 16.09], [-3.45, 0.01, 15.12], [-8.64, -12.09, 6.52], [-6.91, -0.01, 7.44], [-3.45, -12.09, 9.44], [-5.18, -0.01, 10.42], [-6.91, -0.0, 12.35], [-8.63, -12.09, 13.31], [-5.19, -1.73, 16.1], [-3.45, -3.44, 15.1], [-1.18, -4.33, 29.45], [-2.34, -6.29, 27.67], [-6.95, -6.31, 25.9], [-1.2, -4.33, 22.69], [-2.36, -6.29, 20.93], [-6.97, -6.33, 19.13], [-4.64, -2.36, 29.45], [-5.79, -4.32, 27.67], [-3.49, -4.33, 25.9], [-4.65, -2.36, 22.69], [-5.81, -4.34, 20.93], [-3.51, -4.31, 19.14], [-8.09, -12.22, 29.45], [-5.79, -0.37, 27.67], [-3.49, -0.39, 25.9], [-8.1, -12.23, 22.7], [-5.81, -0.39, 20.93], [-3.51, -0.37, 19.12], [-1.18, -0.38, 29.45], [-2.34, -2.35, 27.67], [-6.95, -2.36, 25.9], [-1.2, -0.38, 22.7], [-2.36, -2.35, 20.92], [-6.96, -2.38, 19.15], [-8.09, -8.28, 29.45], [-9.24, -10.24, 27.67], [-6.95, -10.25, 25.9], [-8.1, -8.28, 22.7], [-9.26, -10.25, 20.93], [-6.97, -10.26, 19.11], [-4.64, -10.25, 29.45], [-5.79, -12.21, 27.67], [-3.49, -12.23, 25.9], [-4.65, -10.25, 22.7], [-5.82, -12.22, 20.92], [-3.51, -12.23, 19.16], [-4.64, -6.3, 29.45], [-5.79, -8.27, 27.67], [-3.49, -8.28, 25.9], [-4.65, -6.31, 22.7], [-5.82, -8.29, 20.92], [-3.51, -8.27, 19.16]], "largest_force_eV_per_A": 0.051}, "notes_on_the_results": {"warnings": ["ZrTe₂ has few states at its Fermi level, which its faces, strain or doping can therefore move, and it's calculated without spin–orbit coupling.", "The joined cell has rearranged, moving an atom of Nb in NbAs by 2.1 Å, and another search could end elsewhere.", "Alone, the slab of NbAs has rearranged, moving an atom of Nb by 2.1 Å, much as in the joined cell. Its bare levels are that slab's, and the work is measured against it.", "The new slab is one more start, and not a search of the face's reconstructions, and the second joined cell is one more placing. A lower joined cell would have a higher work, and could have another line-up and dipole. The comparison with measurements had each search's own bare slabs and joined cell, so it doesn't test a work that is found this way."]}, "run_times": ["structure search with the learned potential PET-MAD and D3 (106 atoms): 130 s on 16 vCPUs (AMD EPYC).", "r²SCAN+rVV10 relaxation of a slab in our DFT code, 3 runs (42 to 106 atoms): 54 to 659 s each on 16 vCPUs (Intel Xeon).", "r²SCAN+rVV10 single point of a slab in our DFT code (106 atoms): 302 s on 60 vCPUs (Intel Xeon).", "r²SCAN+rVV10 single point of a slab in our DFT code, 2 runs (42 to 64 atoms): 178 to 196 s each on 16 vCPUs (Intel Xeon).", "r²SCAN+rVV10 single point of a slab in our DFT code, 2 runs (106 atoms): 220 to 304 s each on 32 vCPUs (AMD EPYC).", "r²SCAN+rVV10 single point of a slab in our DFT code, 2 runs (64 atoms): 75 to 82 s each on 16 vCPUs (AMD EPYC).", "r²SCAN+rVV10 single point of a slab in our DFT code (42 atoms): 174 s on 8 vCPUs (Intel Xeon).", "r²SCAN+rVV10 relaxation of a slab in our DFT code (64 atoms): 200 s on 8 vCPUs (Intel Xeon).", "search of a film's placings with the learned potential PET-MAD and D3 (106 atoms): 61 s on 16 vCPUs (Intel Xeon).", "r²SCAN+rVV10 relaxation of a slab in our DFT code (106 atoms): 128 s on 16 vCPUs (AMD EPYC)."]}